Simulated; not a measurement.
{"formula": "YSbSe3", "space_group": "P2_1/m", "property": "point defect", "of": {"defect": "Sb on Se's site", "site": ["Se", "2e", 0.4211, 0.25, 0.3424]}, "method": {"name": "DD-RSH-CAM supercell at one k-point, with the atoms held where r²SCAN+rVV10 left them after a search in PBEsol, and corrected for its size", "program": "VASP 6.6.1, with our DFT code for the band gap and the permittivities, our DFT code for the search for higher spins, and pydefect 0.10.1 for the correction"}, "notes": ["Only the nearest neighbours are listed, so longer bonds may be left out.", "The remaining notes are on the crystal's structure and ground state.", "Without spin–orbit coupling, a narrow gap in r²SCAN+rVV10 of a compound of Sb, Te, Hg or Tl can be too wide as well as too narrow."], "caution": "Some of these results are doubtful; see the notes after them.", "structure": {"cell": {"a": 7.237, "b": 4.044, "c": 9.69, "beta": 90.37}, "sites": [["Y", "2e", 0.0745, 0.25, 0.1839], ["Sb", "2e", 0.4128, 0.25, 0.7979], ["Se", "2e", 0.1, 0.25, 0.6569], ["Se", "2e", 0.4211, 0.25, 0.3424], ["Se", "2e", 0.7718, 0.25, 0.9921]], "relaxed_in": "r²SCAN+rVV10", "starting_structure": "a calculated one from the Alexandria database"}, "values": {"host_band_gap_eV": 1.46, "stable_charges": [1, 0, -1], "transition_levels": [{"charges": "+1/0", "above_valence_band_eV": null, "below_conduction_band_eV": null}, {"charges": "0/-1", "above_valence_band_eV": 0.48, "below_conduction_band_eV": 0.97}]}, "ground_state": {"method": "r²SCAN+rVV10", "program": "our DFT code", "energy_above_hull_meV_per_atom": 30, "magnetic_order": "none"}, "notes_on_the_results": {"notes": ["Charges from +1 to −1 were calculated, in a supercell of 50 atoms whose images lie 10.9 Å apart. There, at one mean-value k-point, away from Γ, VASP relaxed ten defect structures with PBEsol, and then, with r²SCAN+rVV10, the best at each charge that the defect held. A relaxation stops, often at its first step in the second functional, once it is predicted to gain under 4 meV more in the first or 8 meV in the second, and that gain is counted. One that runs out of steps may have up to 50 meV left. The size correction (after Kumagai and Oba) uses a static permittivity of 8 to 28 by axis. Of three sites it is on the one that is lowest at a charge of −1, by 0.39 and 0.65 eV in PBEsol. Its other charges were started only there, and on another site its levels may differ.", "VASP then ran DD-RSH-CAM on three of the defect's structures and on the perfect cell, with the atoms held. Those are the states that were stable in r²SCAN or might become so, and the hybrid hasn't tested any other charge. The valence-band top is the perfect cell's highest level, moved by r²SCAN's step from its k-point to the true top, and the gap of 1.5 eV is DD-RSH-CAM's by our DFT code. These values leave out spin–orbit coupling, which narrows the ground state's gap by 0.05 eV. DD-RSH-CAM's share of exact exchange falls from 100% at short range to 12% at long range, which is the inverse of the crystal's electronic permittivity, and is half way between at 0.4 Å.", "As the Fermi level rises through the gap, the defect's charge goes from +1 to 0, then −1. (0/−1) lies 0.48 eV above the valence-band top and 0.97 eV below the conduction-band bottom.", "Counting from the valence-band top, the study from r²SCAN+rVV10's energies, in HSE06's gap of 1.3 eV, has (0/−1) at 0.43 eV. That puts (0/−1) 0.90 eV below HSE06's conduction-band bottom.", "At a charge of −1, it has 2 Sb at 2.84 Å and 1 Y at 3.12 Å, where Se had 2 Sb at 2.72 Å and 1 Y at 2.93 Å, and lies 0.4 Å off the site. At a charge of 0, with one unpaired electron and 47% of the atoms' spin on one Sb, it has 2 Sb at 2.87 Å and 1 Y at 3.18 Å, where Se had 2 Sb at 2.72 Å and 1 Y at 2.93 Å, and lies 0.3 Å off the site. At a charge of +1, it has 2 Sb at 2.86 Å, 1 Y at 3.23 Å and 1 Se at 3.45 Å, where Se had 2 Sb at 2.72 Å and 1 Y at 2.93 Å, and lies 0.4 Å off the site.", "Where a closed shell's last filled and first empty orbitals lay close in energy and were at least partly localised, our DFT code relaxed it in r²SCAN+rVV10 both without spin and as a triplet. For the charge of +1, where they lay 0.25 eV apart, the triplet lies 0.17 eV higher than the closed shell once the spread carriers have moved with the band edges (0.03 eV higher before). So the spin at +1 is unsure in r²SCAN+rVV10. Our DFT code then ran DD-RSH-CAM on both spins, each held at its own structure in r²SCAN+rVV10. In DD-RSH-CAM the triplet at +1 is 0.04 eV higher than the closed shell. That is too near for DD-RSH-CAM to settle the spin. No state with opposed spins and no net moment was sought.", "The level (+1/0) lies so near the valence-band top that the charge +1 may not be stable.", "With two or more holes, this defect may have a lower structure than the search found, since the atoms around it can then bond or move in more ways than were tried. So the values that this is likeliest to change aren't given, and the others are for the structures that were found."], "on_the_method": {"known_error": "This sort of defect wasn't checked systematically, but donors' levels deeper than 0.1 eV were 0.4 eV from measured ones on average, and anion vacancies' 0.2 eV."}}, "run_times": {"this_property": ["Our DFT code, r²SCAN DFPT permittivity and Born charges with their ground state (10 atoms, 96 k-points, further k-points of its own for the field's response): 2.0 min on 4 vCPUs (Intel Xeon 6975P-C).", "Our DFT code, RPA@r²SCAN dielectric matrix at one q-point with its ground state (10 atoms, 2 k-points, 1,183 empty bands, 150 eV screening cutoff): 18 s on 16 vCPUs (AMD EPYC).", "Our DFT code, DD-RSH-CAM single point (10 atoms, 72 k-points): 4.8 min on 16 vCPUs (AMD EPYC).", "Our DFT code, DD-RSH-CAM's screened stand-in single point with band energies (10 atoms, 72 k-points, bands at 3 k-points): 5.9 min on 16 vCPUs (Intel Xeon).", "Our DFT code, r²SCAN single point, 2 runs (10 atoms): 13 s (36 k-points) and 20 s (140 k-points) on 4 vCPUs (AMD EPYC).", "Our DFT code, r²SCAN single point with band energies (10 atoms, 36 k-points, bands at 86 k-points): 12 s on 16 vCPUs (AMD EPYC).", "Our DFT code, r²SCAN single point with band energies, 2 runs (10 atoms, 36 k-points): 12 s (bands at 22 k-points) and 22 s (bands at 29 k-points) on 4 vCPUs (AMD EPYC).", "Our DFT code, HSE06 single point with band energies (10 atoms, 72 k-points, bands at 3 k-points): 4.0 min on 16 vCPUs (Intel Xeon).", "Our DFT code, r²SCAN single point with band energies (10 atoms, 72 k-points, bands at 4 k-points): 11 s on 4 vCPUs (Intel Xeon 6975P-C).", "Our DFT code, r²SCAN DFPT Γ-point phonons, permittivity and Born charges with their ground state (10 atoms, 96 k-points, further k-points of its own for the field's response): 68 s on 16 vCPUs (AMD EPYC).", "pydefect, finite-size charge corrections, 14 runs: 2 to 4 s each on 4 vCPUs, summing to 34 s.", "Our DFT code, r²SCAN+rVV10 relaxation of a supercell's atoms, to compare its spins, 2 runs (50 atoms, 1 k-point): 3.6 min (3 steps) and 4.5 min (spin-polarised, 4 steps) on 4 vCPUs (Intel Xeon).", "Our DFT code, DD-RSH-CAM single point of a supercell, to compare its spins, 2 runs (50 atoms, 1 k-point): 2.0 min and 4.2 min (spin-polarised) on 4 vCPUs (Intel Xeon).", "Its runs, timed or not, include those on the perfect crystal, and the semilocal search for the defect's structures."]}}